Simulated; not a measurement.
{"formula": "TmAgSi", "space_group": "P-62m", "property": "surface energy and work function", "of": {"face": "(1 0 -1 0)", "termination": "half a plane of TmAgSi, with Ag at 1.51 Å beneath it as cut"}, "method": {"name": "r²SCAN on a slab", "program": "our DFT code", "known_error": "In our r²SCAN tests, work functions were 0.2 eV too low on average and up to 0.7 (37 faces of 16 crystals), and five elements' mean surface energies within 21% of measurement; compounds' are untested."}, "notes": ["The surface stress is rough: in our test on one face of a metal, it went from 0.8 to 1.9 N/m with the mesh and the thickness.", "The cut leaves half of one plane on each side, and a face that ends in a whole plane can have very different values.", "The cut breaks 17.4 Tm–Ag (3.09 to 3.27 Å), 13.9 Ag–Si (2.65 to 2.71 Å), 10.5 Tm–Si (2.91 to 2.93 Å), 7.0 Ag–Ag (3.03 Å) and 7.0 Tm–Tm (3.61 Å) bonds per nm², for the two new faces together.", "The slab is bare and stoichiometric. A learned potential (PET-OMat) chose its cut and starting positions, from which r²SCAN relaxed it. A reconstruction may have been missed, and no other thickness was tried.", "The remaining notes are on the crystal's structure and ground state.", "Tm is calculated as trivalent, with its 4f electrons held in the core, so their moment and levels are left out. Its PAW file is pslibrary's, regenerated with an added f projector that was set by agreement with VASP."], "caution": "The crystal's structure or ground state is in some doubt; see the notes after the results.", "values": {"surface_energy_J_per_m2": 1.57, "work_function_eV": 3.73, "tensile_surface_stress_averaged_over_directions_N_per_m": 0.4, "outer_atoms_move_out_from_slab_middle_A": {"Tm": -0.16, "Ag": -0.28, "Si": 0.04}}, "structure": {"cell": {"a": 6.951, "c": 4.129}, "sites": [["Tm", "3f", 0.4182, 0, 0], ["Ag", "3g", 0.7485, 0, 0.5], ["Si", "1a", 0, 0, 0], ["Si", "2d", "1/3", "2/3", 0.5]], "relaxed_in": "r²SCAN", "starting_structure": "a calculated one from the Materials Project", "slab": {"atoms": 54, "thickness_A": 18.1, "surface_cell": {"a": 6.95, "b": 8.26, "gamma": 90.0}}}, "ground_state": {"method": "r²SCAN", "program": "our DFT code", "energy_above_hull_meV_per_atom": 0, "magnetic_order_without_4f_moments": "none"}, "notes_on_the_results": {"notes": ["Another cut of this face gives 1.58 J/m², as the mean of its two sides.", "Another cut of this face gives 1.61 J/m², as the mean of its two sides.", "The remaining notes are on the crystal's structure and ground state.", "Learned potentials relaxed some other structures of this formula and put them higher, and DFT didn't calculate them, so one may still be lower."]}, "run_times": {"this_property": ["The learned potential PET-OMat, first guess at the structure, which DFT may not use (9 atoms): 11 s on 4 vCPUs (AMD EPYC).", "The learned potential PET-OMat, screening and relaxations of candidate slabs, 3 runs (at most 112 atoms): from 22 s (1 face) to 3.5 min (11 faces) on 16 vCPUs (AMD EPYC), summing to 4.6 min.", "Our DFT code, r²SCAN relaxation in a fixed cell, 5 runs (cell with vacuum): from 22 s (27 atoms, 36 k-points, 4 steps) to 2.8 min (54 atoms, 30 k-points, 5 steps) on 16 vCPUs (AMD EPYC), summing to 8.1 min.", "Our DFT code, r²SCAN single point, 6 runs: from 27 s (27 atoms, 64 k-points, cell with vacuum) to 2.9 min (54 atoms, 56 k-points, cell with vacuum) on 16 vCPUs (AMD EPYC), summing to 9.1 min.", "Our DFT code, r²SCAN single point, 3 runs (9 atoms): from 32 s (1,024 k-points) to 2.1 min (1,232 k-points) on 4 vCPUs (AMD EPYC), summing to 4.7 min.", "Together these used 6.2 vCPU-hours.", "These runs were for 5 cuts of its faces together."]}}